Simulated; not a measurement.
{"formula": "AgCd2GaS4", "space_group": "Pmn2_1", "property": "an insulator's optical gap, which is its quasiparticle gap less the exciton's binding", "method": {"name": "G₀W₀ with the Wannier–Mott model, starting from the crystal as relaxed in r²SCAN", "program": "dft", "as_run": ["Optical gap by G₀W₀, with the Wannier–Mott model in place of the Bethe–Salpeter equation, in the DFT code, from r²SCAN's states on its structure from r²SCAN. Spin–orbit coupling, phonons and the ions' screening are left out."], "by_quantity": ["optical gap: G₀W₀ and the Wannier–Mott model, for the lowest exciton, which may be dark or indirect; with the binding by the Wannier–Mott model"], "in_general": "The lowest singlet exciton's binding energy is taken off G₀W₀'s gap from r²SCAN. Spin–orbit coupling, phonons and the ions' screening are left out. The result missed 45 measured optical gaps above 3 eV by 0.4 eV on average, against HSE06's 0.8. It averaged 0.3 eV too low above 5 eV. Those tests extrapolated the basis, where this calculation takes the DFT code's correction for it, and their errors needn't hold where compact d or f levels form a band edge. The DFT code calculates the quasiparticle levels and solves the equation. Our own scripts extrapolate both in k-points, apply the DFT code's correction for the incomplete basis, subtract the binding from the gap, and use the Wannier–Mott formula for an exciton that is too wide.", "caveats": ["No parameter was fitted to measurement, but r²SCAN is G₀W₀'s usual start here because it came nearest to measured gaps in tests, which may have included this crystal."]}, "notes": ["Optical gap by G₀W₀, with the Wannier–Mott model in place of the Bethe–Salpeter equation, in the DFT code, from r²SCAN's states on its structure from r²SCAN. Spin–orbit coupling, phonons and the ions' screening are left out."], "caution": "Some of these results are doubtful; see the notes after them.", "structure": {"cell": {"a": 8.178, "b": 6.926, "c": 6.631}, "sites": [["Ag", "2a", 0, 0.1596, 0], ["Cd", "4b", 0.2472, 0.3239, 0.496], ["Ga", "2a", 0, 0.8228, 0.4998], ["S", "2a", 0, 0.1338, 0.6146], ["S", "2a", 0, 0.8201, 0.1557], ["S", "4b", 0.2324, 0.6749, 0.6125]], "relaxed_in": "r²SCAN", "starting_structure": "a measured one from the Crystallography Open Database"}, "values": {"optical_gap_by_G₀W₀_and_the_Wannier–Mott_model_in_eV": "2.54 (with the binding by the Wannier–Mott model)", "energy_of_the_lowest_direct_exciton_by_G₀W₀_and_the_Wannier–Mott_model_in_eV": 2.54, "excess_of_the_least_direct_gap_over_the_band_gap_by_G₀W₀_before_the_exciton_in_eV": 0, "binding_energy_of_the_exciton_that_the_optical_gap_counts_in_eV": "0.05 (by the Wannier–Mott model)", "band_gap_by_G₀W₀_before_the_exciton_in_eV": 2.59, "is_found_to_have_a_dark_or_weak_lowest_exciton_with_no_bright_line_within_0.4_eV_(counted_as_no_if_its_brightness_isn't_calculated)": false}, "notes_on_the_results": {"notes": ["Band gap by G₀W₀: 2.59 eV, direct, at Γ.", "The bands' curvature at r²SCAN's least direct gap suggests an exciton with a radius of 24 Å, too wide for the equation's k-meshes, so the equation wasn't tried. The Wannier–Mott model stands in, with r²SCAN's masses and an electronic permittivity of 5.72 by perturbation theory. It gives a binding energy of 0.05 eV. The exciton's brightness isn't calculated.", "Optical gap: 2.54 eV, with a numerical error of about 0.26 eV. That error's share from the basis isn't measured for this crystal, but is taken as 40% of G₀W₀'s correction for it, and at least 0.25 eV.", "The compact d levels of Ag converge very slowly with the basis in GW, so where they form a band edge, the gap rests on the DFT code's correction for that basis, and may be off by a few tenths of an eV."], "on_the_method": {"caveats": ["The bands' curvature at r²SCAN's least direct gap suggests an exciton with a radius of 24 Å, too wide for the equation's k-meshes, so the equation wasn't tried. The Wannier–Mott model stands in, with r²SCAN's masses and an electronic permittivity of 5.72 by perturbation theory. It gives a binding energy of 0.05 eV.", "The compact d levels of Ag converge very slowly with the basis in GW, so where they form a band edge, the gap rests on the DFT code's correction for that basis, and may be off by a few tenths of an eV."], "uncertainty_of_the_calculation": {"optical gap": "0.26 eV"}}}, "run_times": {"this_calculation": ["G₀W₀@r²SCAN quasiparticle energies with their ground state (16 atoms, 8 k-points, 949 bands, 100 eV screening cutoff): 89 s on 4 vCPUs (Intel Xeon).", "G₀W₀@r²SCAN quasiparticle energies with their ground state (16 atoms, 16 k-points, 949 bands, 100 eV screening cutoff): 2.5 min on 16 vCPUs (Intel Xeon).", "G₀W₀@r²SCAN quasiparticle energies without the basis correction, with their ground state (16 atoms, 16 k-points, 949 bands, 100 eV screening cutoff): 2.1 min on 4 vCPUs (Intel Xeon).", "G₀W₀@r²SCAN quasiparticle energies with the basis correction, with their ground state (16 atoms, 16 k-points, 569 bands, 101 eV screening cutoff): 1.8 min on 4 vCPUs (Intel Xeon).", "r²SCAN single point with band energies (16 atoms, 36 k-points, bands at 2 k-points): 20 s on 4 vCPUs (Intel Xeon).", "r²SCAN single point with band energies (16 atoms, 96 k-points, bands at 53 k-points): 95 s on 16 vCPUs (Intel Xeon).", "r²SCAN DFPT permittivity and Born charges with their ground state (16 atoms, 72 k-points, 640-point k-mesh for the field's response in a reduced basis): 6.8 min on 16 vCPUs (Intel Xeon).", "Together these used 3.3 vCPU-hours."]}}